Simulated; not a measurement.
{"material": "amorphous Hf₅₁Mg₃₈Si₁₁ oxide", "family": "amorphous high-κ oxides", "design": {"base": "Hf", "second": "Mg", "second_percent": 38, "third": "Si", "third_percent": 11, "fourth": null, "fourth_percent": 0, "nitrogen": 0}, "nominal_atomic_percent": {"Hf": 19.47, "Mg": 14.5, "O": 61.83, "Si": 4.2}, "method": "One cell of this glass, which learned potentials quenched from the melt and DFT then relaxed. One cell's values scatter about the glass's. Springs kept the hot anions from pairing. So fast a quench leaves more disorder than a real glass has, and the composition may really crystallise or unmix. VASP then calculated the cells in r²SCAN+rVV10 at one k-point, without spin. A cell counts as relaxed if no force is over 0.15 eV/Å. A learned potential proposes how the ions follow a strain or a field, and directions in which it slides are pinned. That can leave one cell's modulus a fifth too high. The moduli are Voigt's averages, an upper bound. Neighbours are counted within 1.32 times the cation's usual distance to its three nearest anions, and their means are over the cations. The mean bond length averages each kind of bond's median. The formation energy is from the elements' crystals and molecules, whose runs had their own cutoff and k-meshes, with no correction. The electrons' responses are plain r²SCAN's. The spectrum is of independent electrons on a finer mesh, with the empty bands raised by HSE06's shift. Tauc's line is fitted where α is 30,000 to 200,000 per cm, and no gap is given where it ends well below the cells' lowest transitions. The index is at 633 nm, from ε∞ in a finite field, with that spectrum's dispersion.", "check_against_measurements": {"summary": "Against measurements on dense films and bulk glasses of oxides and oxynitrides, this method's mean error, and its root-mean-square error in a change, were: density 1% low and 5% (45 cases); Young's modulus 18% low and 21% (29 cases); index 1% high and 3% (34 cases); dielectric constant κ 3% low and 37% (76 cases); Tauc gap 13% low and 23% (31 cases, and 1 with no value). Over amorphous materials of all sorts, they were 1% high and 2% for 50 bond lengths, and 1% high and 13% for 53 coordination numbers. No formation energy or thermal conductivity was compared.", "properties": {"density": {"bar": "met", "least_change_taken_as_resolved": "12%"}, "Young's modulus": {"bar": "missed, with an error in a change of 21% (23% among films), against a bar of 11% and 64% for predicting no change", "least_change_taken_as_resolved": "26%"}, "refractive index": {"bar": "missed, with an error in a change of 4.1% among films, against a bar of 3.5% and 19% for predicting no change", "least_change_taken_as_resolved": "7%"}, "dielectric constant κ": {"bar": "missed, with an error in a change of 37% (45% among films), against a bar of 15% and 90% for predicting no change", "least_change_taken_as_resolved": "57%"}, "Tauc gap": {"bar": "missed, with an error in a change of 23%, against a bar of 9% and 39% for predicting no change", "least_change_taken_as_resolved": "26%"}, "mean bond length": {"bar": "missed, with an error in a change of 2.7% among films, against a bar of 2% and 22% for predicting no change", "least_change_taken_as_resolved": "4%"}, "mean coordination number": {"bar": "missed, with an error in a change of 13% (15% among films), against a bar of 10% and 69% for predicting no change", "least_change_taken_as_resolved": "17%"}}}, "atoms_in_the_cell": {"Hf": 19, "Mg": 14, "O": 60, "Si": 4}, "density_g_per_cm3": 6.814, "youngs_modulus_gpa": 111.044, "mean_coordination": 5.486, "mean_bond_length_angstrom": 2.038, "formation_energy_ev_per_atom": -3.391, "static_dielectric_constant": 13.45, "refractive_index": 1.896, "tauc_gap_ev": 5.799, "bulk_modulus_gpa": 99.908, "shear_modulus_gpa": 42.23, "electronic_dielectric_constant": 3.506, "hse06_gap_between_levels_at_gamma_ev": 5.568, "failures": [], "structure_from_the_learned_potential": {"cubic_cell_side_angstrom": 10.554, "positions_angstrom": {"Hf": [[4.565, 9.624, 4.702], [2.339, 0.707, 2.125], [10.182, 8.608, 7.064], [7.353, 4.843, 0.366], [7.377, 4.68, 4.109], [7.1, 10.488, 10.227], [4.714, 6.279, 2.901], [10.459, 5.758, 2.38], [4.404, 2.542, 9.845], [3.426, 7.703, 7.847], [3.972, 4.662, 5.728], [7.106, 10.361, 2.763], [4.018, 5.731, 10.249], [0.292, 3.195, 10.403], [10.216, 10.084, 0.093], [1.404, 6.7, 5.194], [9.655, 7.01, 10.078], [5.218, 2.58, 2.45], [4.943, 0.042, 7.823]], "Mg": [[6.918, 7.587, 8.495], [9.318, 5.991, 6.699], [1.372, 5.477, 8.162], [2.116, 2.792, 7.761], [7.93, 8.126, 4.96], [4.573, 8.699, 1.148], [6.73, 1.118, 5.211], [0.277, 3.702, 4.774], [1.857, 0.178, 8.663], [2.734, 1.473, 5.198], [8.311, 2.171, 1.832], [7.409, 7.566, 2.007], [9.86, 10.328, 3.573], [1.912, 8.158, 1.663]], "O": [[3.53, 6.997, 1.269], [1.021, 7.19, 3.161], [6.425, 9.187, 1.183], [10.357, 6.748, 8.219], [7.913, 6.008, 9.417], [4.631, 8.665, 6.445], [6.15, 9.323, 8.899], [1.393, 4.555, 3.35], [3.707, 4.476, 1.816], [7.007, 3.032, 5.385], [0.447, 5.238, 0.536], [3.922, 1.806, 1.049], [8.931, 3.393, 0.423], [6.611, 9.675, 4.693], [3.429, 1.508, 8.449], [8.321, 1.162, 3.591], [6.001, 6.216, 1.193], [2.473, 6.675, 9.332], [8.228, 7.985, 7.013], [0.479, 5.129, 6.063], [5.356, 4.201, 7.108], [1.424, 1.037, 6.899], [5.822, 1.242, 9.286], [6.818, 6.581, 3.78], [3.374, 9.519, 8.635], [8.475, 8.863, 3.131], [9.353, 4.6, 3.677], [3.332, 6.169, 4.381], [0.507, 1.78, 4.641], [8.73, 6.266, 1.384], [4.733, 8.295, 3.154], [0.594, 3.719, 8.573], [2.881, 5.922, 6.823], [5.454, 0.966, 3.556], [7.644, 3.135, 8.025], [0.336, 8.181, 0.574], [9.975, 7.352, 5.328], [3.182, 2.512, 3.384], [6.514, 1.392, 1.301], [0.814, 1.196, 10.137], [0.247, 9.588, 8.679], [7.04, 0.72, 7.057], [7.656, 5.203, 6.213], [1.653, 8.155, 6.552], [2.99, 9.736, 1.134], [5.017, 6.796, 8.857], [3.113, 4.05, 9.399], [0.539, 10.445, 2.055], [9.448, 1.846, 6.789], [10.075, 10.118, 5.617], [8.651, 0.249, 1.136], [2.816, 10.454, 3.92], [4.504, 0.739, 5.96], [7.021, 3.726, 2.311], [5.217, 4.413, 3.999], [2.686, 3.279, 5.965], [1.498, 2.781, 1.52], [8.584, 8.699, 10.023], [8.636, 0.874, 9.172], [5.618, 4.102, 10.273]], "Si": [[6.896, 3.874, 6.796], [8.18, 1.581, 7.797], [2.442, 3.68, 2.49], [0.069, 1.047, 6.02]]}}, "structure_relaxed_by_dft": {"cubic_cell_side_angstrom": 10.539, "positions_angstrom": {"Hf": [[4.565, 9.613, 4.697], [2.328, 0.721, 2.124], [10.168, 8.598, 7.059], [7.341, 4.826, 0.366], [7.363, 4.665, 4.111], [7.096, 10.468, 10.206], [4.713, 6.287, 2.898], [10.441, 5.765, 2.387], [4.392, 2.531, 9.829], [3.424, 7.688, 7.845], [3.964, 4.657, 5.712], [7.082, 10.34, 2.749], [4.001, 5.711, 10.245], [0.302, 3.207, 10.381], [10.202, 10.081, 0.094], [1.406, 6.695, 5.192], [9.635, 7.004, 10.073], [5.214, 2.581, 2.449], [4.943, 0.043, 7.813]], "Mg": [[6.902, 7.562, 8.476], [9.305, 5.98, 6.705], [1.369, 5.467, 8.147], [2.104, 2.779, 7.742], [7.914, 8.108, 4.959], [4.556, 8.698, 1.104], [6.767, 1.106, 5.192], [0.286, 3.707, 4.773], [1.866, 0.172, 8.654], [2.737, 1.469, 5.187], [8.308, 2.161, 1.829], [7.388, 7.546, 2.008], [9.836, 10.29, 3.555], [1.913, 8.143, 1.657]], "O": [[3.523, 6.99, 1.269], [1.019, 7.196, 3.16], [6.417, 9.166, 1.168], [10.352, 6.745, 8.215], [7.905, 5.993, 9.401], [4.632, 8.633, 6.435], [6.138, 9.297, 8.888], [1.391, 4.567, 3.348], [3.709, 4.475, 1.812], [6.997, 3.024, 5.387], [0.449, 5.243, 0.539], [3.915, 1.801, 1.05], [8.924, 3.39, 0.419], [6.606, 9.66, 4.695], [3.429, 1.503, 8.422], [8.304, 1.154, 3.594], [5.988, 6.199, 1.192], [2.466, 6.664, 9.326], [8.217, 7.97, 7.007], [0.484, 5.123, 6.07], [5.334, 4.187, 7.107], [1.423, 1.02, 6.882], [5.818, 1.237, 9.277], [6.808, 6.565, 3.776], [3.382, 9.501, 8.64], [8.455, 8.838, 3.125], [9.336, 4.599, 3.673], [3.332, 6.179, 4.377], [0.521, 1.785, 4.621], [8.711, 6.251, 1.374], [4.746, 8.307, 3.125], [0.577, 3.712, 8.544], [2.88, 5.913, 6.815], [5.443, 0.963, 3.557], [7.638, 3.135, 8.026], [0.327, 8.18, 0.585], [9.963, 7.336, 5.325], [3.181, 2.512, 3.38], [6.499, 1.394, 1.295], [0.83, 1.206, 10.119], [0.26, 9.572, 8.672], [7.032, 0.721, 7.05], [7.633, 5.205, 6.212], [1.657, 8.154, 6.548], [2.969, 9.734, 1.12], [5.011, 6.778, 8.855], [3.069, 4.029, 9.413], [0.523, 10.46, 2.046], [9.434, 1.845, 6.763], [10.056, 10.1, 5.595], [8.627, 0.243, 1.14], [2.81, 10.434, 3.912], [4.49, 0.732, 5.955], [7.025, 3.72, 2.305], [5.21, 4.403, 3.99], [2.676, 3.277, 5.947], [1.487, 2.785, 1.524], [8.576, 8.7, 10.002], [8.639, 0.869, 9.163], [5.601, 4.089, 10.262]], "Si": [[6.88, 3.872, 6.798], [8.18, 1.581, 7.789], [2.439, 3.685, 2.488], [0.072, 1.042, 5.993]]}}, "run_times": ["melt and quench on the learned potential PET-MAD-S 1.6 (with VASP's single points, to correct its pressure), 6 runs (97 to 102 atoms): 5,229 to 5,907 s each on 4 vCPUs (AMD EPYC).", "r²SCAN+rVV10 relaxation in VASP, 6 runs (97 to 102 atoms): 261 to 494 s each on 16 vCPUs (AMD EPYC, Intel Xeon).", "r²SCAN response to a field in VASP, 4 runs (97 to 102 atoms): 828 to 1,333 s each on 16 vCPUs (AMD EPYC, Intel Xeon).", "r²SCAN+rVV10 force constants in VASP, 4 runs (97 to 102 atoms): 527 to 704 s each on 16 vCPUs (AMD EPYC, Intel Xeon).", "r²SCAN+rVV10 elastic constants in VASP, 6 runs (97 to 102 atoms): 849 to 1,782 s each on 16 vCPUs (AMD EPYC).", "HSE06 levels in VASP, 4 runs (97 to 102 atoms): 130 to 245 s each on 16 vCPUs (AMD EPYC, Intel Xeon).", "r²SCAN optical spectrum in VASP, 4 runs (97 to 102 atoms): 472 to 770 s each on 16 vCPUs (AMD EPYC)."]}